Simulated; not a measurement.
{"formula": "RbAcMgSe3", "space_group": "P2_1/m", "property": "orbital make-up of the electronic states", "method": {"name": "r²SCAN+rVV10, with Löwdin's projections of the states", "program": "our DFT code", "known_error": "In our tests on 61 crystals, our DFT code and VASP agreed within 0.05 eV on a centre and 1 point on a share nine times in ten, but another choice of orbitals often changes a share by 10 to 60% of itself, and typically moves a centre by 0.1 eV, or by 0.3 for an early metal's d and 0.7 for a metal's p."}, "notes": ["Our DFT code projects the states on free atoms' orbitals, made orthogonal by Löwdin's method, and our own script averages over energy, so counts and shares are approximate.", "A shell's centre is the mean energy of the middle 80% of its filled states, over all its element's atoms, and its marks are the means around their 10% and 90% points. Its count includes its share of the bonds, so a formally empty shell has one too.", "Energies are from the valence-band top, and states are counted down to −12 eV, or −17 for Rb 4p, Ac 6d and Se 4p. A shell may have gaps between its marks, so its centre is a mean and needn't be a level. Weight in a distant band can pull a mark far out, and the centre too.", "The shares of the highest filled and the lowest empty state are means over any states that are degenerate with them. Those within 0.3 eV can differ, since a flatter band nearby can outweigh that state.", "The rest of the states lies in shells that aren't named, such as most elements' outer s, or in no orbital, as between the atoms. Most metals' empty p shells aren't projected on, so their neighbours' counts and shares take in part of that weight.", "The d shell of Ac is wide enough to take in part of the neighbours' states, so its weight in the filled states can be too high.", "The f shell of Ac is empty in the free atom, so its count is mixed in from other states, and its weight in the filled states depends much on the projection.", "These states are calculated without spin–orbit coupling, which would split Rb 4p and Se 4p.", "The remaining notes are on the crystal's structure and ground state.", "The gap in r²SCAN+rVV10 is typically 20 to 30% too narrow, by our tests."], "values": {"filled_shells": {"Rb 4p": {"electrons_per_atom": 6.0, "centre_eV": -10.03, "lower_mark_eV": -10.3, "upper_mark_eV": -9.9}, "Ac 6d": {"electrons_per_atom": 1.8, "centre_eV": null, "lower_mark_eV": null, "upper_mark_eV": -0.6}, "Ac 5f": {"electrons_per_atom": 0.5, "centre_eV": -1.81, "lower_mark_eV": -10.4, "upper_mark_eV": -0.2}, "Se 4p": {"electrons_per_atom": 5.0, "centre_eV": -1.16, "lower_mark_eV": -2.6, "upper_mark_eV": -0.3}}, "shares_within_0.3_eV_of_the_valence_band_top_percent": {"Se 4p": 90, "Ac 5f": 5, "Ac 6d": 2, "the rest": 3}, "shares_within_0.3_eV_of_the_conduction_band_bottom_percent": {"Ac 6d": 63, "Se 4p": 10, "Ac 5f": 2, "the rest": 25}, "shares_of_the_highest_filled_state_percent": {"Se 4p": 91, "Ac 5f": 6, "the rest": 3}, "shares_of_the_lowest_empty_state_percent": {"Ac 6d": 71, "Se 4p": 8, "Ac 5f": 1, "the rest": 20}}, "structure": {"cell": {"a": 9.552, "b": 4.499, "c": 10.046, "beta": 102.14}, "sites": [["Rb", "2e", 0.1842, 0.25, 0.2172], ["Mg", "2e", 0.0825, 0.25, 0.6022], ["Ac", "2e", 0.6622, 0.25, 0.1508], ["Se", "2e", 0.1143, 0.25, 0.8567], ["Se", "2e", 0.5562, 0.25, 0.8408], ["Se", "2e", 0.8163, 0.25, 0.4758]], "relaxed_in": "r²SCAN+rVV10", "starting_structure": "a calculated one from the Alexandria database"}, "ground_state": {"method": "r²SCAN+rVV10", "program": "our DFT code", "energy_above_hull_meV_per_atom": 70, "magnetic_order": "none"}, "notes_on_the_results": {"notes": ["Part of Ac 6d lies far down, among the s bands, which pull its lower mark down to −11.2 eV, and can pull its centre too, which comes out at −2.63 eV, so neither is given as a value.", "The highest energy at which Rb 4p holds most of the states is −9.80 eV, and the next band begins 6.35 eV above that."]}, "run_times": {"this_property": ["Our DFT code, r²SCAN+rVV10 single point with density of states (12 atoms, 54 k-points, 468-point k-mesh for the density of states): 29 s on 16 vCPUs (AMD EPYC)."]}}